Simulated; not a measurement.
{"material": "amorphous SiO₂/largely crystalline HfO₂ with an oxide layer of 50% Ba and 50% Ga", "family": "dipole layers between amorphous silica and largely crystalline hafnia", "design": {"dopant": "Ga", "codopant": "Ba", "share": 50}, "added_cations_1e14_per_cm2": {"Ba": 3.63, "Ga": 3.63}, "method": "Learned potentials made this structure. NEP89 quenched the two films, and PET-MAD relaxed them, and then, with every mass set to 25 u, melted the middle of the stack at 5000 K, held it at 3200 K for 4.5 ps, cooled it to 1400 K in 9 ps and then to 100 K, and relaxed it. r²SCAN at 500 eV (PAW, Γ point, dipole correction) then relaxed it for up to 12 steps, towards 0.12 eV/Å. Atoms tagged 0 stayed where the potentials put them, and those tagged 2 moved as one body. The undoped stacks' and crystalline oxides' values were calculated beforehand in the DFT code, with the same PAW files. A threshold shift is the vacuum step of a blank, which is the same stack with a layer of HfO₂, less this stack's.", "check_against_measurements": "This method missed its check: for six elements, differences between mean shifts were 0.32 V off, where 0.25 was allowed and predicting no change gives 0.44. That supports a large change's direction, and not its size. The other quantities are unchecked. No measured shift was compared for Ba. No measured shift was compared for Ga.", "limits": "There is no silicon channel, gate metal or fixed charge, and the layer was put at the interface by hand. The potentials have no explicit long-range electrostatics. PET-MAD's energies favour large dipoles more than r²SCAN's do, so it probably exaggerates differences between layers. The slab's free faces can set its gap. The melt's height is fixed by an assumed volume for each oxide, which the added thickness mostly repeats.", "note": "This is one small glass. Its step scatters from glass to glass by 0.6 to 1.2 V, depending on the layer, so only the mean of many is a prediction. A state's shares are as the DFT code divides it among the atoms, and another division would give other shares.", "zero_of_the_shifts": "The blank only adds HfO₂ to HfO₂, which should shift nothing, yet its vacuum step lies 0.26 ± 0.05 V from that of the stack with no layer, for an unknown cause. So the zero of these shifts is unsure by about that much, and those from the blank were mostly more negative than the measured ones.", "threshold_shift_of_all_cells_V": {"mean": -0.695, "standard_error": 0.082, "cells": 128, "mean_from_the_stack_with_no_layer": -0.43}, "r2SCAN": {"vacuum_step_hafnia_less_silica_eV": -1.051, "slab_gap_eV": 4.325, "highest_filled_state_shares": {"Si": 0.0, "O": 0.96, "Hf": 0.04, "Ga": 0.0, "Ba": 0.0}, "lowest_empty_state_shares": {"Si": 0.03, "O": 0.58, "Hf": 0.16, "Ga": 0.13, "Ba": 0.1}, "threshold_shift_V": -0.345, "largest_force_left_eV_per_angstrom": 0.059, "dopants": {"Ba": {"effective_coordination_number": 4.68, "oxygen_bond_angstrom": 2.636, "share_of_its_oxygens_on_Si": 0.47, "share_of_its_oxygens_on_Hf": 0.58}, "Ga": {"effective_coordination_number": 3.94, "oxygen_bond_angstrom": 1.847, "share_of_its_oxygens_on_Si": 0.53, "share_of_its_oxygens_on_Hf": 0.4}}, "Si_O_Si_bridges": 42, "oxygens_on_one_Si": 12, "O_O_bonds": 0}, "structure_from_the_learned_potentials": {"cell_angstrom": [10.5, 10.5, 29.0], "elements": "Si O O Si O O O O O O O O O O Si O O O O Si O Si O Si O O O Si O O Si O Si Si O O O O O Si O O Si Si Si Si Si O O O O O O Si Si O O O Si Si Si Si O O O O O O Si Si O O O O Hf O O Hf Hf O O Hf O O O O O Hf Hf O O Hf Hf O O Hf O O O O O Hf O O O Hf Hf Hf O O Hf O O O Hf O O O O O O O O Hf O Hf Hf Hf Hf O O O O O O O O Hf Hf Hf Hf O O O O Ga O O Ga O Ba O O O O Ba Ba O Ga Ba O Ga", "tags": "100111110011010010000000101011011001100100010100000110010011110011111001221221222221111112221121211121212221121212221122112211212111221212221111111111111111111111", "positions_angstrom": [[5.313, 4.936, 9.758], [6.033, 1.217, 6.233], [3.886, 8.082, 8.549], [2.969, 3.107, 10.962], [9.983, 8.87, 14.942], [2.223, 5.904, 11.02], [10.19, 0.898, 9.516], [6.412, 3.766, 9.982], [4.447, 2.524, 7.96], [1.002, 2.716, 5.196], [3.062, 2.842, 12.575], [8.291, 2.023, 11.273], [8.086, 0.843, 7.919], [1.63, 8.073, 9.789], [3.244, 1.565, 8.489], [6.092, 9.52, 7.765], [1.407, 3.48, 10.743], [9.304, 9.105, 7.968], [6.905, 5.936, 5.962], [1.547, 9.244, 5.8], [5.449, 5.414, 8.212], [9.769, 4.477, 8.429], [0.288, 3.91, 7.329], [2.596, 6.413, 5.923], [10.362, 0.72, 12.248], [10.462, 9.365, 5.521], [8.467, 10.052, 10.385], [6.982, 0.121, 6.935], [5.779, 6.318, 13.837], [3.968, 4.191, 10.298], [2.14, 1.703, 5.811], [7.949, 4.51, 11.847], [5.213, 7.888, 11.116], [4.805, 9.402, 8.736], [7.857, 9.764, 5.867], [8.904, 3.493, 9.354], [3.643, 8.025, 11.616], [8.753, 5.523, 7.739], [1.642, 5.239, 5.325], [4.243, 2.648, 13.771], [5.622, 3.816, 6.06], [9.032, 7.354, 5.904], [8.516, 5.862, 6.175], [9.393, 0.804, 11.0], [4.952, 2.414, 6.409], [8.722, 7.919, 14.774], [9.152, 8.893, 6.333], [4.192, 6.049, 5.904], [2.104, 0.169, 5.259], [2.278, 7.878, 5.218], [9.487, 4.816, 5.314], [3.066, 1.739, 10.088], [1.253, 7.854, 12.503], [5.515, 5.344, 6.576], [2.284, 7.912, 8.3], [5.426, 9.193, 10.186], [2.138, 6.531, 7.478], [2.01, 1.713, 7.447], [9.033, 10.416, 8.875], [2.168, 7.486, 11.212], [0.879, 4.992, 10.9], [7.87, 3.469, 10.613], [3.814, 0.082, 8.327], [1.738, 9.137, 7.404], [0.079, 5.368, 9.559], [8.892, 6.967, 13.48], [5.473, 6.356, 10.593], [3.696, 3.096, 15.276], [5.976, 7.939, 13.869], [0.465, 4.179, 5.739], [3.65, 2.209, 5.462], [4.73, 8.796, 14.492], [7.377, 10.077, 23.737], [2.129, 3.066, 23.755], [1.771, 8.218, 19.586], [2.129, 10.07, 23.742], [4.572, 6.563, 23.804], [7.438, 8.359, 19.685], [6.002, 3.066, 22.263], [9.816, 3.07, 23.801], [7.376, 3.073, 23.731], [0.756, 10.071, 22.271], [9.818, 6.573, 23.794], [8.988, 4.787, 17.451], [0.765, 6.16, 15.154], [0.865, 9.998, 20.16], [6.139, 6.59, 20.208], [4.471, 2.686, 17.245], [7.902, 4.84, 19.75], [2.129, 6.573, 23.753], [4.573, 3.061, 23.798], [0.758, 3.072, 22.28], [2.188, 4.915, 19.56], [0.992, 1.448, 18.055], [10.142, 4.821, 21.985], [7.238, 5.224, 16.385], [2.165, 8.318, 21.791], [6.467, 3.096, 20.212], [8.42, 10.019, 19.242], [4.411, 0.514, 16.571], [7.413, 8.32, 21.786], [10.407, 6.297, 16.97], [10.14, 8.322, 21.979], [0.946, 6.432, 20.2], [2.168, 4.823, 21.798], [8.671, 8.321, 23.368], [3.421, 1.313, 23.376], [7.632, 1.532, 19.62], [8.603, 6.773, 19.35], [7.415, 4.828, 21.782], [4.917, 10.239, 18.477], [4.572, 10.063, 23.801], [0.759, 7.867, 17.857], [9.818, 10.071, 23.794], [8.668, 1.321, 23.365], [7.412, 1.322, 21.779], [10.428, 2.718, 15.895], [6.19, 3.33, 16.391], [10.141, 1.324, 21.981], [4.885, 1.314, 21.98], [6.049, 10.189, 20.175], [8.62, 1.782, 17.655], [4.89, 4.817, 21.988], [3.421, 8.313, 23.377], [6.194, 1.378, 18.097], [5.09, 6.344, 18.479], [8.668, 4.821, 23.368], [2.06, 1.139, 19.644], [6.003, 10.067, 22.268], [1.392, 3.102, 20.08], [8.588, 6.957, 16.156], [5.452, 6.242, 16.503], [2.165, 1.326, 21.791], [4.889, 8.315, 21.986], [3.816, 4.398, 18.216], [7.378, 6.572, 23.747], [3.26, 6.77, 19.21], [0.759, 6.572, 22.276], [6.008, 6.567, 22.274], [3.424, 4.814, 23.381], [10.283, 3.06, 17.746], [3.116, 9.673, 19.062], [5.397, 3.624, 13.258], [3.821, 1.649, 18.894], [6.198, 8.278, 12.307], [5.301, 0.026, 15.011], [7.022, 0.656, 15.173], [7.227, 8.527, 14.695], [0.155, 6.627, 13.435], [6.569, 4.943, 18.329], [3.444, 5.759, 15.032], [9.019, 3.15, 19.671], [7.842, 4.48, 14.663], [5.832, 8.362, 18.276], [0.205, 5.128, 12.354], [9.984, 10.113, 17.14], [9.703, 3.009, 13.614], [4.398, 1.034, 13.735], [7.212, 1.787, 16.52], [1.967, 10.299, 13.224], [1.038, 4.836, 17.891], [6.779, 4.837, 13.231]]}, "structure_after_r2SCAN": {"cell_angstrom": [10.5, 10.5, 29.0], "elements": "Si O O Si O O O O O O O O O O Si O O O O Si O Si O Si O O O Si O O Si O Si Si O O O O O Si O O Si Si Si Si Si O O O O O O Si Si O O O Si Si Si Si O O O O O O Si Si O O O O Hf O O Hf Hf O O Hf O O O O O Hf Hf O O Hf Hf O O Hf O O O O O Hf O O O Hf Hf Hf O O Hf O O O Hf O O O O O O O O Hf O Hf Hf Hf Hf O O O O O O O O Hf Hf Hf Hf O O O O Ga O O Ga O Ba O O O O Ba Ba O Ga Ba O Ga", "tags": "100111110011010010000000101011011001100100010100000110010011110011111001221221222221111112221121211121212221121212221122112211212111221212221111111111111111111111", "positions_angstrom": [[5.328, 4.937, 9.753], [6.033, 1.217, 6.233], [3.886, 8.082, 8.549], [3.016, 3.118, 10.983], [9.947, 9.127, 15.029], [2.227, 5.941, 11.002], [10.165, 0.857, 9.548], [6.391, 3.728, 9.944], [4.447, 2.524, 7.96], [1.002, 2.716, 5.196], [3.223, 2.898, 12.588], [8.265, 2.02, 11.234], [8.086, 0.843, 7.919], [1.652, 8.094, 9.798], [3.244, 1.565, 8.489], [6.092, 9.52, 7.765], [1.443, 3.488, 10.837], [9.304, 9.105, 7.968], [6.905, 5.936, 5.962], [1.547, 9.244, 5.8], [5.449, 5.414, 8.212], [9.769, 4.477, 8.429], [0.288, 3.91, 7.329], [2.596, 6.413, 5.923], [10.249, 0.662, 12.275], [10.462, 9.365, 5.521], [8.393, 10.034, 10.362], [6.982, 0.121, 6.935], [5.706, 6.195, 13.746], [3.966, 4.225, 10.282], [2.14, 1.703, 5.811], [7.995, 4.547, 11.72], [5.278, 7.872, 11.121], [4.805, 9.402, 8.736], [7.857, 9.764, 5.867], [8.888, 3.449, 9.279], [3.716, 7.987, 11.595], [8.753, 5.523, 7.739], [1.642, 5.239, 5.325], [4.433, 2.54, 13.699], [5.622, 3.816, 6.06], [9.032, 7.354, 5.904], [8.516, 5.862, 6.175], [9.32, 0.759, 11.002], [4.952, 2.414, 6.409], [8.842, 7.985, 14.838], [9.152, 8.893, 6.333], [4.192, 6.049, 5.904], [2.104, 0.169, 5.259], [2.278, 7.878, 5.218], [9.487, 4.816, 5.314], [3.076, 1.768, 10.081], [1.34, 7.888, 12.542], [5.515, 5.344, 6.576], [2.284, 7.912, 8.3], [5.465, 9.172, 10.174], [2.138, 6.531, 7.478], [2.01, 1.713, 7.447], [9.011, 10.401, 8.878], [2.219, 7.526, 11.226], [0.91, 5.007, 10.923], [7.863, 3.453, 10.543], [3.814, 0.082, 8.327], [1.738, 9.137, 7.404], [0.078, 5.322, 9.583], [9.113, 7.137, 13.503], [5.55, 6.339, 10.589], [4.076, 3.026, 15.259], [6.012, 7.803, 13.877], [0.465, 4.179, 5.739], [3.65, 2.209, 5.462], [4.806, 8.694, 14.523], [8.014, 9.942, 23.629], [2.766, 2.93, 23.646], [2.37, 8.089, 19.512], [2.766, 9.935, 23.634], [5.21, 6.427, 23.695], [8.018, 8.218, 19.556], [6.639, 2.931, 22.154], [10.454, 2.934, 23.692], [8.014, 2.938, 23.622], [1.394, 9.936, 22.162], [10.455, 6.438, 23.686], [9.392, 4.545, 17.159], [0.924, 6.241, 15.232], [1.459, 9.896, 20.042], [6.83, 6.459, 20.1], [4.949, 2.554, 17.14], [8.411, 4.621, 19.609], [2.766, 6.438, 23.644], [5.21, 2.925, 23.69], [1.396, 2.937, 22.171], [2.656, 4.766, 19.414], [1.588, 1.464, 17.927], [10.779, 4.685, 21.877], [7.598, 5.115, 16.259], [2.802, 8.183, 21.682], [7.088, 2.966, 20.085], [9.028, 9.888, 19.187], [4.848, 0.455, 16.542], [8.051, 8.185, 21.677], [10.618, 6.265, 17.138], [10.777, 8.187, 21.871], [1.488, 6.308, 20.1], [2.805, 4.688, 21.689], [9.309, 8.186, 23.259], [4.058, 1.178, 23.267], [8.24, 1.378, 19.477], [9.228, 6.635, 18.956], [8.052, 4.693, 21.673], [5.469, 10.111, 18.391], [5.209, 9.928, 23.693], [1.34, 7.735, 17.813], [10.455, 9.936, 23.685], [9.305, 1.186, 23.256], [8.049, 1.186, 21.671], [11.076, 2.496, 15.519], [6.681, 3.149, 16.319], [10.778, 1.189, 21.872], [5.522, 1.179, 21.871], [6.647, 10.011, 20.068], [9.165, 1.591, 17.34], [5.528, 4.682, 21.88], [4.058, 8.177, 23.268], [6.798, 1.165, 18.003], [5.628, 6.251, 18.427], [9.306, 4.685, 23.259], [2.63, 1.057, 19.536], [6.64, 9.931, 22.16], [1.971, 2.973, 20.04], [8.873, 6.95, 16.181], [5.835, 6.125, 16.459], [2.802, 1.19, 21.683], [5.526, 8.179, 21.877], [4.229, 4.27, 18.078], [8.016, 6.437, 23.638], [3.818, 6.617, 19.174], [1.396, 6.436, 22.168], [6.645, 6.432, 22.165], [4.061, 4.679, 23.273], [10.779, 2.919, 17.332], [3.661, 9.543, 18.908], [5.698, 3.339, 13.141], [4.431, 1.525, 18.871], [6.266, 8.224, 12.332], [5.469, -0.063, 14.852], [7.196, 0.581, 14.898], [7.256, 8.309, 14.776], [0.313, 6.608, 13.499], [7.027, 4.794, 18.246], [3.525, 5.619, 15.339], [9.569, 2.984, 19.424], [8.008, 4.583, 14.45], [6.403, 8.224, 18.202], [0.244, 5.15, 12.381], [10.675, 9.96, 17.26], [9.739, 2.994, 13.463], [4.41, 0.92, 13.694], [7.637, 1.519, 16.334], [1.619, 10.286, 13.612], [1.418, 4.728, 17.779], [6.794, 4.796, 13.105]]}, "run_times": ["melt and quench of 2 cells with the learned potential PET-MAD, 64 runs (162 atoms): 2,363 to 5,085 s each on 4 vCPUs (AMD EPYC, Intel Xeon).", "r²SCAN relaxation, 128 runs (162 atoms): 105 to 721 s each on 16 vCPUs (AMD EPYC, Intel Xeon).", "HSE06 single point, 4 runs (162 atoms): 420 to 1,134 s each on 16 vCPUs (AMD EPYC, Intel Xeon)."]}